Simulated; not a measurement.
{"formula": "PtTi3N2", "space_group": "P6_3/mmc", "property": "Bader charges", "method": {"name": "r²SCAN, with Bader's analysis of the density", "program": "our DFT code", "known_error": "In our tests on over 100 crystals, our DFT code's and VASP's mean charges of an element differed by 0.01 e in the median, and by about 0.3 e at most, in perchlorates, where our DFT code's match a calculation with all the electrons."}, "notes": ["Sites are numbered by element in the order of the structure's list, and are given only where an element's atoms differ by 0.05 e or more.", "A Bader charge is not an oxidation state: in a salt it's usually smaller, and in an alloy it also counts how the atoms share the space.", "Our own script averages the atoms' charges, and gives any maximum of the density on a bond between two like atoms of a non-metal or metalloid to those atoms.", "Electrons between the atoms, as in an electride, count as an atom's unless the density has a maximum there.", "The values leave out spin–orbit coupling."], "values": {"mean_charges_e": {"Pt": -1.34, "Ti": 1.68, "N": -1.85}, "charges_of_unlike_sites_e": {"Ti1": 1.74, "Ti2": 1.65}, "mean_basin_volumes_Å3": {"Pt": 22.2, "Ti": 8.5, "N": 11.2}}, "structure": {"cell": {"a": 2.992, "c": 18.012}, "sites": [["Pt", "2b", 0, 0, 0.25], ["Ti", "2a", 0, 0, 0], ["Ti", "4f", "1/3", "2/3", 0.1314], ["N", "4f", "1/3", "2/3", 0.5696]], "relaxed_in": "r²SCAN", "starting_structure": "a calculated one, made by putting other elements into a structure from the Materials Project or the Crystallography Open Database and relaxing it with the learned potential PET-OMat"}, "ground_state": {"method": "r²SCAN", "program": "our DFT code", "energy_above_hull_meV_per_atom": 52, "magnetic_order": "none"}, "run_times": {"this_property": ["Our DFT code, r²SCAN single point with Bader charges (12 atoms, 867 k-points): 22 s on 4 vCPUs (AMD EPYC)."]}}